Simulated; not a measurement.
{"formula": "MnV2O4", "space_group": "I4_1/a", "property": "surface energy and band edges", "of": {"face": "(1 0 1)", "termination": "half a plane of V, with Mn at 0.61 Å beneath it as cut"}, "method": {"name": "r²SCAN+U (U = 1.7 eV on Mn and 1 eV on V) on a slab", "program": "dft", "known_error": "Magnets with a gap are untested, and on ten faces of other crystals ionisation energies were on average 0.8 eV too low in r²SCAN and 0.4 eV off in HSE06, and up to 1.7 and 1.1 too low. No slab in those tests had a U."}, "notes": ["Those differ slightly, which adds to the error of any difference between the runs, and can by itself fail a check.", "The slab was started in the crystal's magnetic order, and no other was tried at the face.", "The band edges are the crystal's own, and leave out the face's states in the gap.", "The moments are sizes, for each element's outermost atoms, however deep those lie. Each is within a sphere whose radius is about 0.4 of its atom's shortest bond, so a change in that bond at the face changes the value by that alone.", "The cut leaves half of one plane on each side, and a face that ends in a whole plane can have very different values.", "The cut breaks 9.5 V–O (2.00 to 2.08 Å) and 6.3 Mn–O (2.04 Å) bonds per nm², for the two new faces together.", "The slab is bare and stoichiometric. A learned potential (PET-OMat) chose its cut and starting positions, from which r²SCAN+U relaxed it, with its middle held. A reconstruction may have been missed.", "The remaining notes are on the crystal's structure and ground state.", "In our tests on oxides, the gap in r²SCAN with a U missed measured ones by 0.5 eV on average, and was about as often too wide as too narrow.", "r²SCAN+U can choose the wrong magnetic order, or give one to a crystal that really has none.", "With a U, an order of the d orbitals can distort a crystal far more than it really does."], "caution": "Some of these results are doubtful; see the notes after them.", "values": {"surface_energy_J_per_m2": 1.62, "ionisation_energy_eV": 3.49, "electron_affinity_eV": 2.13, "gap_at_face_eV": 1.01, "empty_surface_states_below_conduction_bottom_eV": 0.34, "tensile_surface_stress_averaged_over_directions_N_per_m": 0.1, "outer_atoms_move_out_from_slab_middle_A": {"V": -0.08}, "moment_within_spheres_of_topmost_atoms_μB": {"V": 1.91, "Mn": 3.81}, "their_moment_within_spheres_in_the_crystal_μB": {"V": 1.51, "Mn": 4.02}}, "structure": {"origin_choice": 2, "cell": {"a": 6.107, "c": 8.327}, "sites": [["Mn", "4a", 0, 0.25, 0.125], ["V", "8d", 0, 0, 0.5], ["O", "16f", 0.0083, 0.0287, 0.7401]], "relaxed_in": "r²SCAN+U (U = 1.7 eV on Mn and 1 eV on V)", "starting_structure": "a measured one from the Crystallography Open Database", "slab": {"atoms": 140, "thickness_A": 24.6, "surface_cell": {"a": 6.11, "b": 10.33, "gamma": 90.0}}}, "ground_state": {"method": "r²SCAN+U", "program": "dft", "energy_above_hull_meV_per_atom": 0, "magnetic_order": "ferrimagnetic"}, "notes_on_the_results": {"notes": ["A calculation of the band edges in HSE06 failed.", "In the slab's middle, the orbitals that have a U started from the crystal's own filling. Near its faces they went on from a thinner slab's, which had started from that too. The free atoms were slightly shaken. Some or all of the outer V ions ended in another filling than the crystal's. The outer ions' other fillings weren't searched, and one may lie lower.", "Another cut of this face, which the learned potential puts about as low or lower, wasn't calculated to the end or failed a check.", "The remaining notes are on the crystal's structure and ground state.", "The crystal's relaxation began in space group Fd-3m with 14 atoms in the primitive cell, and didn't keep that symmetry."]}, "run_times": {"this_property": ["The learned potential PET-OMat, first guess at the structure, which DFT may not use (14 atoms): 8 s on 4 vCPUs (AMD EPYC).", "The learned potential PET-OMat, screening and relaxations of candidate slabs, 3 runs (at most 96 atoms): from 2.5 min (1 face) to 4.7 min (13 faces) on 16 vCPUs (AMD EPYC), summing to 10 min.", "r²SCAN+U single point, 27 runs (spin-polarised): from 16 s (28 atoms, 54 k-points) to 32 min (140 atoms, 9 k-points, cell with vacuum) on 16 vCPUs, summing to 2.0 h.", "r²SCAN+U single point, 4 runs (spin-polarised): from 21 s (14 atoms, 80 k-points) to 62 s (28 atoms, 40 k-points) on 4 vCPUs (AMD EPYC), summing to 2.4 min.", "r²SCAN+U single point, 7 runs (spin-polarised, cell with vacuum): from 6.2 min (70 atoms, 100 k-points) to 2.1 h (140 atoms, 49 k-points) on 32 vCPUs, summing to 4.2 h.", "r²SCAN+U relaxation in a fixed cell, 15 runs (spin-polarised): from 27 s (14 atoms, 80 k-points, 6 steps) to 20 min (84 atoms, 4 k-points, cell with vacuum, 26 steps) on 16 vCPUs (AMD EPYC), summing to 99 min.", "r²SCAN+U relaxation in a fixed cell, 2 runs (spin-polarised, cell with vacuum): 14 min (140 atoms, 12 k-points, 8 steps) and 17 min (70 atoms, 49 k-points, 14 steps) on 32 vCPUs (AMD EPYC).", "r²SCAN+U single point with band energies, 3 runs (140 atoms, spin-polarised, cell with vacuum): from 11 min (9 k-points, bands at 20 k-points) to 12 min (8 k-points, bands at 22 k-points) on 16 vCPUs (AMD EPYC), summing to 35 min.", "r²SCAN+U single point with band energies (14 atoms, 4×4×4 k-mesh, bands at 1 k-point, spin-polarised): 11 s on 4 vCPUs (AMD EPYC).", "r²SCAN+U single point with band energies (140 atoms, 15 k-points, bands at 17 k-points, spin-polarised, cell with vacuum): 8.6 min on 32 vCPUs (AMD EPYC).", "HSE06 single point with band energies (14 atoms, 4×4×4 k-mesh, bands at 2 k-points, spin-polarised): 50 s on 16 vCPUs (Intel Xeon).", "HSE06 single point, with its SCF unconverged, 4 runs (84 atoms, spin-polarised, cell with vacuum): from 14 min to 27 min (both of those: 6 k-points) on 32 vCPUs (AMD EPYC), summing to 72 min.", "HSE06 single point, with its SCF unconverged (42 atoms, 16 k-points, spin-polarised, cell with vacuum): 9.6 min on 16 vCPUs (AMD EPYC).", "HSE06 single point, unfinished, 3 runs (84 atoms, spin-polarised, cell with vacuum): from 5.0 h (4 k-points) to 5.0 h (6 k-points) on 32 vCPUs, summing to 15 h.", "r²SCAN+U relaxation in a fixed cell (14 atoms, 1,400 k-points, spin-polarised, 7 steps): 48 min on 16 vCPUs (AMD EPYC).", "HSE06 single point (42 atoms, 16 k-points, spin-polarised, cell with vacuum): 4.6 h on 16 vCPUs (AMD EPYC).", "HSE06 single point (84 atoms, 4 k-points, spin-polarised, cell with vacuum): 4.3 h on 32 vCPUs (AMD EPYC).", "Together these used 973 vCPU-hours.", "These runs were for 7 cuts of its faces together."]}}